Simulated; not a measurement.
{"formula": "Pd7InBi2P2", "space_group": "I4/mmm", "property": "relaxed structure and formation energy", "method": {"name": "r²SCAN", "program": "our DFT code", "known_error": "On compounds other than oxides and halides in our tests, it missed measured formation enthalpies by 0.06 eV per atom and volumes by 1.6% on average. Its competing phases and elements may have used any of our builds. Put on one zero, their energies agreed within 0.13 meV per atom in nine of ten, but about one magnetic run in fifty ended in another state."}, "notes": ["A learned potential took the relaxation's first steps, and DFT finished it. No distortion of lower symmetry was looked for, except any that an order of spins or orbitals brings, so the crystal may be unstable against one.", "The values with spin–orbit coupling rest on a further run, with no atom moved. All the others leave it out. In our tests on six compounds, our DFT code and VASP differed by 0.01 eV per atom on average in the coupling's effect on the formation energy.", "The hull is built from a list of measured and predicted phases of these elements, in the same method. Most of those were relaxed by a learned potential and then loosely by DFT, which in a few left the potential's cell as it was.", "In our tests the cohesive energies of 22 transition metals missed by 0.4 eV per atom on average, and a compound carries its elements' errors in proportion.", "Without spin–orbit coupling, which lowers free atoms of Tl, Pb, Bi and Po, the cohesive energy is too high.", "The states at the Fermi level are averaged over about 0.1 eV.", "A label such as Pd1 counts that element's sites, in the structure's order.", "Our list of phases has no other structure of this formula, so none was compared."], "structure": {"cell": {"a": 3.942, "c": 29.532}, "sites": [["Pd", "2a", 0, 0, 0], ["Pd", "4e", 0, 0, 0.1921], ["Pd", "8g", 0, 0.5, 0.0715], ["In", "2b", 0, 0, 0.5], ["Bi", "4e", 0, 0, 0.2885], ["P", "4e", 0, 0, 0.114]], "relaxed_in": "r²SCAN", "before_relaxation": {"source": "a calculated one from the Alexandria database", "space_group": "I4/mmm", "cell": {"a": 3.977, "c": 29.733}, "sites": [["Pd", "2a", 0, 0, 0], ["Pd", "4e", 0, 0, 0.192], ["Pd", "8g", 0, 0.5, 0.0718], ["In", "2b", 0, 0, 0.5], ["Bi", "4e", 0, 0, 0.2888], ["P", "4e", 0, 0, 0.114]]}}, "values": {"formation_energy_eV_per_atom": -0.425, "energy_above_hull_meV_per_atom": 65, "cohesive_energy_eV_per_atom": 3.96, "band_gap_eV": 0.0, "states_at_fermi_level_per_eV_per_atom": 0.29, "unenhanced_sommerfeld_coefficient_mJ_per_K2_per_mol_of_atoms": 0.69, "density_g_per_cm3": 9.7, "volume_Å3_per_atom": 19.12, "magnetic_order": "none", "formation_energy_with_spin_orbit_eV_per_atom": -0.41, "band_gap_with_spin_orbit_eV": 0.0, "states_at_fermi_level_with_spin_orbit_per_eV_per_atom": 0.32, "dimensions_of_bonding": 3, "is_polar": false, "nearest_neighbours_Å": {"Pd–P": 2.31, "Pd–In": 2.79, "Pd–Bi": 2.85}, "neighbours": {"Pd1": "4 In at 2.79 Å and 8 Pd at 2.89 Å [cuboctahedron]", "Pd2": "1 P at 2.31 Å and 5 Bi at 2.85 Å", "Pd3": "2 P at 2.34 Å (115° apart), 6 Pd (4 at 2.79 and 2 at 2.89 Å) and 2 In at 2.89 Å", "In": "12 Pd (4 at 2.79 and 8 at 2.89 Å) [cuboctahedron]", "Bi": "5 Pd at 2.85 Å [square pyramid]", "P": "5 Pd (1 at 2.31 and 4 at 2.34 Å)"}, "shortest_distances_of_other_pairs_Å": {"Bi–Bi": 3.6, "In–In": 3.94}, "lowest_mixture_of_other_formulas": [{"formula": "Pd5InP", "space_group": "P4/mmm", "share_of_atoms": 0.583, "formation_energy_eV_per_atom": -0.603, "structure_is_from": "the Materials Project"}, {"formula": "PdBi", "space_group": "P6_3/mmc", "share_of_atoms": 0.167, "formation_energy_eV_per_atom": -0.298, "structure_is_from": "the Materials Project"}, {"formula": "PdBi2", "space_group": "Fm-3m", "share_of_atoms": 0.125, "formation_energy_eV_per_atom": -0.214, "structure_is_from": "Alexandria"}, {"formula": "PdP2", "space_group": "C2/c", "share_of_atoms": 0.125, "formation_energy_eV_per_atom": -0.497, "structure_is_from": "the Materials Project"}], "energy_above_that_mixture_meV_per_atom": 65}, "notes_on_the_results": {"notes": ["The formation energy is relative to fcc Pd (ferromagnetic in r²SCAN, unlike the real metal; the moments lower that metal by about 10 meV per Pd atom), tetragonal In, rhombohedral Bi and black P (measured enthalpies usually start from red P or else from white P, which lies higher).", "The PdBi₂ in the mixture lies 18 meV per atom below a measured form, which is in space group C2/m (COD 9012855).", "No lower state came from starting with parallel spins."]}, "run_times": {"relaxation_and_ground_state": ["The learned potential PET-MAD, first guess at the structure, which DFT may not use (12 atoms): 12 s on 4 vCPUs (AMD EPYC).", "Our DFT code, r²SCAN single point, 5 runs (12 atoms): from 9 s (243 k-points, light settings) to 20 s (243 k-points, spin-polarised, light settings) on 4 vCPUs (Intel Xeon), summing to 72 s.", "Our DFT code, r²SCAN relaxation (12 atoms, 200 k-points, 5 steps): 9 s on 16 vCPUs (Intel Xeon).", "Our DFT code, r²SCAN single point with band energies (12 atoms, 200 k-points, bands at 119 k-points): 24 s on 16 vCPUs (Intel Xeon).", "Our DFT code, r²SCAN single point with density of states (12 atoms, 81 k-points, 648-point k-mesh for the density of states): 18 s on 4 vCPUs (Intel Xeon).", "Our DFT code, r²SCAN+SOC single point with density of states (12 atoms, 81 k-points, 648-point k-mesh for the density of states): 42 s on 16 vCPUs (Intel Xeon).", "Together these used 27 vCPU-minutes."]}}